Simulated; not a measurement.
{"formula": "KZnUN3", "space_group": "P2_1/m", "property": "band gap", "method": {"name": "HSE06, without phonons or spin–orbit coupling, but for the values that name the coupling", "program": "dft", "known_error": "In our three tests on gaps that end in an empty f level, HSE06 without spin–orbit coupling lay 0 to 1.1 eV above the measured optical gap."}, "notes": ["HSE06's band edges were sought on its k-mesh, at points where the ground state's bands lie at or near their edges, and where its own levels pointed to a narrower gap. So a place that symmetry doesn't fix is usually taken from those bands, and is only rough.", "The change that spin–orbit coupling makes to the gap is from HSE06 made self-consistent with it.", "Coordinates of k are in the reciprocal axes of the conventional cell.", "The remaining notes are on the crystal's structure and ground state.", "In our tests against measurement, r²SCAN bound U₂N₃ too strongly, by 0.12 to 0.15 eV per atom, though it had UN's formation energy right."], "structure": {"cell": {"a": 6.924, "b": 3.54, "c": 8.901, "beta": 109.55}, "sites": [["K", "2e", 0.1603, 0.25, 0.2073], ["Zn", "2e", 0.8556, 0.25, 0.4425], ["U", "2e", 0.3629, 0.25, 0.8275], ["N", "2e", 0.0574, 0.25, 0.6605], ["N", "2e", 0.5755, 0.25, 0.2906], ["N", "2e", 0.665, 0.25, 0.021]], "relaxed_in": "r²SCAN", "starting_structure": "a calculated one from the Alexandria database"}, "values": {"band_gap_eV": 2.34, "gap_type": "indirect", "valence_top_at": "Γ", "conduction_bottom_at": "zone-boundary point k = (0.5, 0, 0)", "least_direct_gap_eV": 2.4, "least_direct_gap_at": "near k = (0.22, 0, −0.2)", "band_gap_with_spin_orbit_eV": 2.22, "least_direct_gap_with_spin_orbit_eV": 2.26}, "ground_state": {"method": "r²SCAN", "program": "dft", "energy_above_hull_meV_per_atom": 48, "band_gap_eV": 1.17, "band_gap_with_spin_orbit_eV": 1.06, "magnetic_order": "none"}, "run_times": {"this_property": ["HSE06 single point with band energies, 2 runs (12 atoms): 42 s (18 k-points, bands at 2 k-points) and 3.6 min (72 k-points, bands at 6 k-points) on 16 vCPUs (Intel Xeon).", "HSE06+SOC single point with band energies (12 atoms, 18 k-points, bands at 2 k-points): 3.1 min on 16 vCPUs (Intel Xeon).", "Together these used 2.0 vCPU-hours."]}}